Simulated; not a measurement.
{"formula": "CuInSeS", "space_group": "Cc", "property": "point defect", "of": {"defect": "F on S's site"}, "method": {"name": "HSE06 supercell at one k-point, with the atoms held where r²SCAN left them after a search in PBEsol, and corrected for its size", "program": "VASP 6.6.1, with our DFT code for the band gap and the permittivities, and pydefect 0.10.1 for the correction"}, "notes": ["Charges from +1 to −3 were calculated, in a supercell of 48 atoms whose images lie 10.6 Å apart. There, at one mean-value k-point, away from Γ, VASP relaxed 21 defect structures with PBEsol, and then, with r²SCAN, the best at each charge that the defect held. A relaxation stops, often at its first step in the second functional, once it is predicted to gain under 4 meV more in the first or 8 meV in the second, and that gain is counted. One that runs out of steps may have up to 50 meV left. The size correction (after Kumagai and Oba) uses a static permittivity of 11.5 to 12.0 by axis, from our DFT code's perturbation theory with r²SCAN. That functional gives this crystal a direct gap of only 0.25 eV, so the permittivity is a rough one, from a coarse k-mesh that avoids the points of high symmetry.", "A shallow level's depth isn't the hybrid's own, since the model takes its mass and permittivity from the study in r²SCAN.", "The remaining notes are on the crystal's structure and ground state.", "r²SCAN puts Cu's and Ag's filled d levels too high, so such a compound's gap is typically 0.6 to 1.1 eV too narrow, and can close."], "caution": "Some of these results are doubtful; see the notes after them.", "values": {"host_band_gap_eV": 1.0, "stable_charges": [1, 0], "transition_levels": [{"charges": "+1/0", "above_valence_band_eV": 0.99, "below_conduction_band_eV": 0.01, "kind": "shallow donor"}]}, "structure": {"cell": {"a": 8.006, "b": 8.007, "c": 6.958, "beta": 125.06}, "sites": [["Cu", "4a", 0, 0.1088, 0], ["In", "4a", 0.0193, 0.3709, 0.4992], ["Se", "4a", 0.3713, 0.1419, 0.2489], ["S", "4a", 0.401, 0.3873, 0.7497]], "relaxed_in": "r²SCAN", "starting_structure": "a calculated one from the Open Quantum Materials Database"}, "ground_state": {"method": "r²SCAN", "program": "our DFT code", "energy_above_hull_meV_per_atom": 2, "magnetic_order": "none"}, "notes_on_the_results": {"notes": ["VASP then ran HSE06 on three of the defect's structures and on the perfect cell, with the atoms held. Those are the states that were stable in r²SCAN or might become so, and the hybrid hasn't tested any other charge. The valence-band top is the perfect cell's highest level, moved by r²SCAN's step from its k-point to the true top, and the gap of 1.0 eV is HSE06's by our DFT code.", "As the Fermi level rises through the gap, the defect's charge goes from +1 to 0. (+1/0) is shallow: no deeper state of its electron was found, and a hydrogen-like model with a calculated band mass of 0.1 free-electron masses binds it by roughly 0.01 eV. No negative state was found to be stable in the gap (though the crossing (+1/−1) lies only 0.10 eV inside the conduction band).", "Counting from the valence-band top, the study from r²SCAN's energies, in the same gap, has (+1/0) shallow, about 0.01 eV from the conduction-band bottom by a hydrogen-like model.", "At a charge of +1, it has 2 In at 2.16 Å, where S had 2 Cu at 2.29 Å and 2 In at 2.51 Å (of which 2 Cu are now 3.46 to 3.50 Å away), and lies 0.8 Å off the site, and 2 Cu atoms have moved 0.7 Å away from the defect's site.", "With so narrow a gap in r²SCAN the bands are far from parabolic, so the band mass is rough, and so is a shallow level's depth. Only the nearest neighbours are listed, so longer bonds may be left out."], "on_the_method": {"known_error": "Twenty donors' levels were 0.13 eV from measured ones on average, but the eight deeper than 0.1 eV were 0.3 off and the worst 1.2."}}, "run_times": {"this_property": ["Our DFT code, r²SCAN single point (8 atoms, 60 k-points): 11 s on 4 vCPUs (AMD EPYC).", "Our DFT code, HSE06 single point with band energies (8 atoms, 75 k-points, bands at 1 k-point): 77 s on 16 vCPUs (AMD EPYC).", "Our DFT code, r²SCAN single point with band energies (8 atoms, 5×5×5 k-mesh, bands at 4 k-points): 16 s on 4 vCPUs (AMD EPYC).", "Our DFT code, r²SCAN DFPT permittivity and Born charges with their ground state (8 atoms, 48 k-points): 2.9 min on 16 vCPUs (AMD EPYC).", "Our DFT code, r²SCAN DFPT Γ-point phonons with their ground state (8 atoms, 48 k-points): 13 min on 16 vCPUs (AMD EPYC).", "pydefect, finite-size charge corrections, 25 runs: 2 to 3 s each on 4 vCPUs, summing to 53 s.", "Its runs, timed or not, include those on the perfect crystal, and the semilocal search for the defect's structures."]}}